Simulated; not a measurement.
{"material": "HfC on 4H-SiC(0001)", "family": "contacts to silicon carbide", "design": {"semiconductor": "4H-SiC", "face": "(0001)", "contact": "HfC"}, "name": "HfC on 4H-SiC(0001)", "semiconductor": "4H-SiC", "semiconductor_face": "(0001)", "contact": "HfC", "contact_structure": "rock salt", "contact_space_group": "Fm-3m", "spin": "none, so any magnetic order is left out", "terminating_element": null, "segregated_element": null, "method": "Periodic cells of alternating semiconductor and contact, each with two interfaces and its own orientation of the contact, which takes the strain. The learned potential PET-MAD chose each cell's endings and arrangement. Our DFT code then relaxed all but the semiconductor's middle in r²SCAN (PAW, 480 eV). A barrier joins r²SCAN's Fermi level to the bulk's HSE06 band edges through the electrostatic potential in that middle, with spin–orbit coupling in the valence edge. It is the named face's, and the interface energy is the mean of that face's and the opposite one's. The interface energy is against the bulk semiconductor and the strained contact, whose strain energy is the learned potential's, at the chemical potentials given, which are in the middle of any range that is left free, and against the pure element for any added atoms. That with no reservoir has each cell at the potentials that favour it least, of those that the two crystals allow. A relaxation has settled once its forces are under 0.12 eV/Å and the next step promises under 0.03 eV, or once they are under 0.35 eV/Å and two steps have gained under 0.03 eV.", "check_against_measurements": {"summary": "This method failed its comparison with measurements on such contacts. Against 8 published barriers of cleanly laid or reacted contacts on bare 6H-SiC, it was 0.39 eV off (root mean square), and 0.18 eV too high on average. Seven more, on oxygen-covered 3C-SiC, were 0.71 eV too low. Over all 15, the difference between two contacts was 0.51 eV off, which is worse than the 0.41 eV of predicting none, and had the right sign in only 12 of 23 pairs that differ by 0.2 eV or more. Most compounds, and interface energies, are unchecked. The calculated gaps are 0.11 to 0.14 eV under the measured ones in Hara's thesis (Kyoto University). So these values are this method's, and aren't known to be a real contact's.", "properties": {}}, "notes": ["with one cell, the barrier is that of the arrangement found, and another search could give a different one", "on this polar face the barrier is rough, as the potential's slope in the semiconductor's middle is followed in a straight line to the face", "every interface is clean and at 0 K; the search lets the outer 3 to 4 Å of each crystal mix, which for a reactive metal can take up most or all of the contact, as that may be only 11 Å thick", "the search is short and can miss the lowest arrangement, and the barriers have no image lowering or band bending", "the k-mesh is shifted to leave out the zone's centre, so states at a band's very edge aren't sampled; a negative barrier means that the Fermi level lies in the band, and its size is rough", "VASP supplied the band edges' small steps from the k-mesh to the true extrema, and the spin–orbit shift", "the search could add or remove outer atoms, so the element that meets the contact needn't be the one that usually ends this face"], "electron_barrier_eV": 1.41, "hole_barrier_eV": 1.72, "hse06_band_gap_eV": 3.14, "interface_energy_J_per_m2": 1.66, "interface_energy_with_no_reservoir_J_per_m2": 2.0, "values_are": "means over the cells", "cells_without_a_result": 0, "barrier_standard_error_eV": 0.27, "barrier_standard_error_is": "from the 0.27 eV by which such a contact's cells usually scatter", "chemical_potentials_against_the_elements_eV": {"Si": -0.36, "C": -0.36, "Hf": -1.93}, "cells": [{"contact_face": "(111)", "contact_strains_percent": [-6.3, -6.3], "area_angstrom2": 24.6, "formula": "C39Hf15Si27", "electron_barrier_eV": 1.41, "hole_barrier_eV": 1.72, "interface_energy_J_per_m2": 1.66, "rough_electron_barrier_at_the_opposite_face_eV": 0.24, "k_mesh": [6, 6, 1], "largest_force_eV_per_angstrom": 0.049, "relaxation_settled": true, "thickest_mixed_layer_angstrom": 0.0, "contact_atoms": 30, "contact_atoms_over_3.6_angstrom_from_the_semiconductors": 21, "structure_from_the_learned_potential": {"lattice_angstrom": [[0.0, 5.327, 0.0], [-4.614, -2.664, 0.0], [0.0, -1.767, 35.58]], "species": ["C", "C", "C", "Hf", "Hf", "Hf", "C", "C", "C", "Si", "Si", "Si", "C", "C", "C", "Si", "Si", "Si", "C", "C", "C", "Si", "Si", "Si", "C", "C", "C", "Si", "Si", "Si", "C", "C", "C", "Si", "Si", "Si", "C", "C", "C", "Si", "Si", "Si", "C", "C", "C", "Si", "Si", "Si", "C", "C", "C", "Si", "Si", "Si", "C", "C", "C", "Si", "Si", "Si", "Hf", "Hf", "Hf", "C", "C", "C", "Hf", "Hf", "Hf", "C", "C", "C", "Hf", "Hf", "Hf", "C", "C", "C", "Hf", "Hf", "Hf"], "cartesian_positions_angstrom": [[-0.005, -0.004, -15.93], [-1.543, 2.66, -15.93], [-3.081, -0.004, -15.93], [-0.004, 1.774, -14.68], [-1.542, -0.89, -14.68], [-3.08, 1.774, -14.68], [-4.616, 0.886, -12.927], [-1.54, 0.886, -12.927], [-3.078, 3.549, -12.927], [-1.54, 2.661, -12.248], [-3.078, -0.002, -12.248], [-4.616, 2.661, -12.248], [-3.077, -0.002, -10.389], [-1.54, 2.66, -10.388], [-4.616, 2.661, -10.388], [-4.615, -0.89, -9.747], [-3.078, 1.773, -9.747], [-1.54, 4.436, -9.747], [-4.616, -0.89, -7.88], [-3.077, 1.775, -7.88], [-1.538, 4.437, -7.88], [-1.539, 0.886, -7.238], [-4.614, 0.886, -7.238], [-3.076, 3.55, -7.238], [-1.538, 0.887, -5.352], [-3.077, -1.777, -5.352], [-4.614, 0.888, -5.352], [-4.614, -0.888, -4.72], [-1.539, 4.439, -4.72], [-3.076, 1.775, -4.72], [-4.614, -0.888, -2.836], [-1.538, 4.44, -2.836], [-3.076, 1.776, -2.836], [-3.076, 0.0, -2.205], [0.0, 0.0, -2.205], [-1.538, 2.664, -2.205], [-3.076, 0.0, -0.312], [0.0, 0.0, -0.312], [-1.538, 2.664, -0.312], [-4.614, -0.888, 0.312], [-1.538, 4.44, 0.312], [-3.076, 1.776, 0.312], [-4.614, -0.888, 2.199], [-1.538, 4.44, 2.199], [-3.076, 1.776, 2.199], [-1.538, 0.888, 2.83], [-3.076, -1.776, 2.83], [-4.614, 0.888, 2.83], [-1.537, 0.889, 4.737], [-3.076, -1.774, 4.737], [-4.613, 0.89, 4.737], [-4.614, -0.886, 5.345], [-1.538, 4.441, 5.345], [-3.075, 1.778, 5.345], [-4.616, -0.888, 7.245], [-3.078, 1.776, 7.245], [-1.54, 4.44, 7.245], [-0.002, 5.327, 7.843], [-1.54, 2.663, 7.843], [-3.078, -0.001, 7.843], [-3.075, 1.779, 9.994], [-1.537, 4.443, 9.994], [-4.613, -0.885, 9.994], [-1.539, 0.89, 11.287], [-3.077, 3.554, 11.287], [-4.614, 0.89, 11.287], [-3.075, 0.003, 12.703], [-1.537, 2.667, 12.703], [-4.613, 2.667, 12.703], [-4.615, -0.885, 14.068], [-1.539, 4.442, 14.068], [-3.077, 1.778, 14.068], [-3.077, 3.556, 15.456], [-4.615, 0.893, 15.456], [-1.539, 0.893, 15.456], [-1.541, 2.667, 16.845], [-3.079, 0.004, 16.845], [-4.617, 2.667, 16.845], [-4.616, -0.883, 18.205], [-1.54, 4.444, 18.205], [-3.078, 1.781, 18.205]]}, "structure_relaxed_in_r2scan": {"lattice_angstrom": [[0.0, 5.327, 0.0], [-4.614, -2.664, 0.0], [-0.002, -1.768, 35.618]], "species": ["C", "C", "C", "Hf", "Hf", "Hf", "C", "C", "C", "Si", "Si", "Si", "C", "C", "C", "Si", "Si", "Si", "C", "C", "C", "Si", "Si", "Si", "C", "C", "C", "Si", "Si", "Si", "C", "C", "C", "Si", "Si", "Si", "C", "C", "C", "Si", "Si", "Si", "C", "C", "C", "Si", "Si", "Si", "C", "C", "C", "Si", "Si", "Si", "C", "C", "C", "Si", "Si", "Si", "Hf", "Hf", "Hf", "C", "C", "C", "Hf", "Hf", "Hf", "C", "C", "C", "Hf", "Hf", "Hf", "C", "C", "C", "Hf", "Hf", "Hf"], "cartesian_positions_angstrom": [[-0.002, -0.003, -15.941], [-1.54, 2.66, -15.941], [-3.078, -0.003, -15.941], [-0.005, 1.774, -14.683], [-1.543, -0.889, -14.683], [-3.081, 1.774, -14.683], [-4.615, 0.884, -12.93], [-1.539, 0.884, -12.93], [-3.077, 3.548, -12.93], [-1.539, 2.66, -12.261], [-3.077, -0.004, -12.261], [-4.615, 2.66, -12.261], [-3.076, -0.004, -10.386], [-1.538, 2.66, -10.387], [-4.613, 2.66, -10.387], [-4.614, -0.891, -9.756], [-3.076, 1.772, -9.756], [-1.538, 4.436, -9.756], [-4.614, -0.89, -7.876], [-3.076, 1.774, -7.876], [-1.538, 4.438, -7.876], [-1.538, 0.886, -7.238], [-4.614, 0.886, -7.238], [-3.076, 3.55, -7.238], [-1.538, 0.887, -5.35], [-3.076, -1.777, -5.35], [-4.614, 0.887, -5.35], [-4.614, -0.889, -4.718], [-1.538, 4.439, -4.718], [-3.076, 1.775, -4.718], [-4.614, -0.888, -2.836], [-1.538, 4.44, -2.836], [-3.076, 1.776, -2.836], [-3.076, 0.0, -2.205], [0.0, 0.0, -2.205], [-1.538, 2.664, -2.205], [-3.076, 0.0, -0.312], [0.0, 0.0, -0.312], [-1.538, 2.664, -0.312], [-4.614, -0.888, 0.312], [-1.538, 4.44, 0.312], [-3.076, 1.776, 0.312], [-4.614, -0.888, 2.199], [-1.538, 4.44, 2.199], [-3.076, 1.776, 2.199], [-1.538, 0.888, 2.83], [-3.076, -1.776, 2.83], [-4.614, 0.888, 2.83], [-1.537, 0.888, 4.72], [-3.075, -1.776, 4.72], [-4.613, 0.888, 4.72], [-4.613, -0.888, 5.346], [-1.537, 4.439, 5.346], [-3.075, 1.776, 5.346], [-4.615, -0.886, 7.221], [-3.077, 1.778, 7.221], [-1.539, 4.441, 7.221], [-0.002, 5.33, 7.862], [-1.54, 2.666, 7.862], [-3.078, 0.002, 7.862], [-3.078, 1.779, 10.054], [-1.54, 4.442, 10.054], [-4.616, -0.885, 10.054], [-1.537, 0.889, 11.352], [-3.075, 3.553, 11.352], [-4.613, 0.889, 11.352], [-3.076, 0.002, 12.763], [-1.538, 2.666, 12.763], [-4.614, 2.666, 12.763], [-4.616, -0.885, 14.131], [-1.54, 4.443, 14.131], [-3.078, 1.779, 14.131], [-3.077, 3.554, 15.491], [-4.615, 0.891, 15.491], [-1.539, 0.891, 15.491], [-1.542, 2.668, 16.895], [-3.079, 0.004, 16.895], [-4.617, 2.668, 16.895], [-4.618, -0.883, 18.229], [-1.543, 4.444, 18.229], [-3.081, 1.781, 18.229]]}}], "notes_on_the_results": {"notes": ["the search could add or remove atoms at the chemical potentials given, as if from a reservoir, and the interface energy includes what that gained; had the two crystals been their only source, with pure elements left over, the same cells would give 2.00 J/m², or less if those elements reacted in turn"]}, "run_times": ["structure search with the learned potential PET-MAD, 2 runs (81 to 189 atoms): 395 to 827 s each on 16 vCPUs (AMD EPYC).", "r²SCAN relaxation in our DFT code (81 atoms): 86 s on 16 vCPUs (AMD EPYC).", "r²SCAN single point in our DFT code (81 atoms): 158 s on 16 vCPUs (AMD EPYC)."]}